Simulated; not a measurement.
{"formula": "Ca7PoBr12", "space_group": "R-3", "property": "relaxed structure and formation energy", "method": {"name": "r²SCAN+rVV10", "program": "our DFT code", "known_error": "On compounds with a large volume per atom in our tests, it missed measured formation enthalpies by 0.06 eV per atom and volumes by 1.7% on average."}, "notes": ["A learned potential took the relaxation's first steps, and DFT finished it. No distortion of lower symmetry was looked for, except any that an order of spins or orbitals brings, so the crystal may be unstable against one.", "The values with spin–orbit coupling rest on a further run, with no atom moved. All the others leave it out. In our tests on six compounds, our DFT code and VASP differed by 0.01 eV per atom on average in the coupling's effect on the formation energy.", "The hull is built from a list of measured and predicted phases of these elements, in the same method. Most of those were relaxed by a learned potential and then loosely by DFT, which in a few left the potential's cell as it was.", "Without spin–orbit coupling, which lowers free atoms of Tl, Pb, Bi and Po, the cohesive energy is too high.", "The density takes Po's mass number as 209.", "A label such as Ca1 counts that element's sites, in the structure's order.", "Our list of phases has no other structure of this formula, so none was compared.", "Nearly all the compounds of Po from which the hull is built are copies of like elements' compounds, so a missing competing phase is likelier than usual.", "Polonium has no stable isotope, so this crystal is radioactive.", "Without spin–orbit coupling, the gap in r²SCAN+rVV10 of a compound of Pb, Bi or Po can be far wider than the real one, as it is in PbTe and Bi₂Te₃.", "With spin–orbit coupling a gap in r²SCAN+rVV10 is usually too narrow, so it needn't be nearer the real one than the gap without."], "values": {"formation_energy_eV_per_atom": -2.198, "energy_above_hull_meV_per_atom": 34, "cohesive_energy_eV_per_atom": 3.98, "band_gap_eV": 4.06, "gap_is_direct": false, "least_direct_gap_eV": 4.11, "density_g_per_cm3": 3.51, "volume_Å3_per_atom": 34.25, "magnetic_order": "none", "formation_energy_with_spin_orbit_eV_per_atom": -2.182, "band_gap_with_spin_orbit_eV": 3.55, "least_direct_gap_with_spin_orbit_eV": 3.67, "dimensions_of_bonding": 3, "is_polar": false, "nearest_neighbours_Å": {"Ca–Br": 2.83, "Ca–Po": 3.15}, "neighbours": {"Ca1": "6 Br at 2.89 Å [CaBr₆ octahedron]", "Ca2": "5 Br at 2.83 to 2.95 Å and 1 Po at 3.15 Å", "Po": "6 Ca at 3.15 Å [octahedron]", "Br1": "3 Ca (1 at 2.83, 1 at 2.91 and 1 at 2.93 Å)", "Br2": "3 Ca (1 at 2.89, 1 at 2.90 and 1 at 2.95 Å)"}, "lowest_mixture_of_other_formulas": [{"formula": "CaBr2", "space_group": "R-3m", "share_of_atoms": 0.9, "formation_energy_eV_per_atom": -2.298, "structure_is_from": "Alexandria"}, {"formula": "CaPo", "space_group": "Fm-3m", "share_of_atoms": 0.1, "formation_energy_eV_per_atom": -1.632, "structure_is_by_analogy": true}], "energy_above_that_mixture_meV_per_atom": 34}, "structure": {"cell": {"a": 15.194, "c": 10.278}, "sites": [["Ca", "3a", 0, 0, 0], ["Ca", "18f", 0.0443, 0.1862, 0.3209], ["Po", "3b", 0, 0, 0.5], ["Br", "18f", 0.0328, 0.5849, 0.1606], ["Br", "18f", 0.0426, 0.17, 0.8339]], "relaxed_in": "r²SCAN+rVV10", "before_relaxation": {"source": "a guess, made by putting other elements into another crystal's structure, with its cell estimated from like compounds, by learned potentials and a fit to DFT's volumes", "space_group": "R-3", "cell": {"a": 15.329, "c": 10.411}, "sites": [["Ca", "3a", 0, 0, 0], ["Ca", "18f", 0.042, 0.1858, 0.3223], ["Po", "3b", 0, 0, 0.5], ["Br", "18f", 0.0328, 0.581, 0.1598], ["Br", "18f", 0.0405, 0.1665, 0.8312]]}}, "notes_on_the_results": {"notes": ["Through its 6 Br, Ca1 shares edges with 6 Ca. Through its 5 Br, Ca2 shares edges with 2 Ca, and corners with 6 Ca (Ca–Br–Ca 99 to 168°). That count leaves out Po.", "The formation energy is relative to fcc Ca, simple cubic Po and solid Br₂.", "The CaBr₂ in the mixture lies 7 meV per atom below a measured form, which is in space group Pnnm (COD 4031227).", "The relaxed crystal is itself among the listed phases, one built by analogy with a form of Ca₇TeBr₁₂.", "No moments survive from a start with parallel spins.", "The band gap is indirect, from Γ to the zone-boundary point k = (0.5, 0.5, 0). The least direct gap lies at the zone-boundary point k = (0.5, 0.5, 0). Here k is in the reciprocal axes of the conventional cell."]}, "run_times": {"relaxation_and_ground_state": ["The learned potential PET-MAD, first guess at the structure, which DFT may not use (20 atoms): 14 s on 4 vCPUs (AMD EPYC).", "Our DFT code, r²SCAN+rVV10 single point, 2 runs (20 atoms): 13 s (3×3×3 k-mesh, spin-polarised) and 14 s (4×4×4 k-mesh) on 16 vCPUs.", "Our DFT code, r²SCAN+rVV10 single point (20 atoms, 3×3×3 k-mesh): 39 s on 4 vCPUs (Intel Xeon).", "Our DFT code, r²SCAN+rVV10 relaxation (20 atoms, 3×3×3 k-mesh, 11 steps): 2.8 min on 16 vCPUs (Intel Xeon).", "Our DFT code, r²SCAN+rVV10 single point with band energies, 2 runs (20 atoms, 3×3×3 k-mesh): 11 s (bands at 39 k-points) and 34 s (bands at 41 k-points) on 16 vCPUs.", "Our DFT code, r²SCAN+rVV10+SOC single point with band energies, 2 runs (20 atoms, 3×3×3 k-mesh): 1.9 min (bands at 9 k-points) and 21 min (with a search for the band edges over many further k-points) on 16 vCPUs (Intel Xeon).", "Together these used 7.2 vCPU-hours."]}}